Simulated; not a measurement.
{"formula": "SbOCl", "space_group": "P2_1/c", "property": "effective masses", "method": {"name": "r²SCAN without spin–orbit coupling or phonons, as the bare bands' conductivity masses, averaged over each edge's carriers at 300 K", "program": "The DFT code and BoltzTraP2 26.3.1", "known_error": "We have no test on bands as narrow as its holes', whose masses depend strongly on the functional, and whose real carriers often hop as small polarons, while in our tests the electrons' masses of 12 semiconductors were 8% off HSE06's."}, "notes": ["A carrier's mass is the harmonic mean over directions.", "The distance to the next band is the least at one k-point, among the states within 0.1 eV of the edge.", "Spin–orbit coupling on its heavy atoms can change the masses markedly.", "Coordinates of k are in the reciprocal axes of the conventional cell.", "The remaining notes are on the crystal's structure and ground state.", "The gap in r²SCAN is typically 20 to 30% too narrow, by our tests.", "With spin–orbit coupling a gap in r²SCAN is usually too narrow, so it needn't be nearer the real one than the gap without."], "caution": "The crystal's structure or ground state is in some doubt; see the notes after the results.", "structure": {"cell": {"a": 8.012, "b": 11.021, "c": 9.644, "beta": 103.63}, "sites": [["Sb", "4e", 0.0287, 0.1677, 0.2344], ["Sb", "4e", 0.2169, 0.5259, 0.0765], ["Sb", "4e", 0.4085, 0.7427, 0.4081], ["O", "4e", 0.0301, 0.067, 0.4077], ["O", "4e", 0.2159, 0.6607, 0.9441], ["O", "4e", 0.2229, 0.6593, 0.2588], ["Cl", "4e", 0.097, 0.1465, 0.867], ["Cl", "4e", 0.3806, 0.598, 0.5883], ["Cl", "4e", 0.395, 0.1089, 0.3496]], "relaxed_in": "r²SCAN", "starting_structure": "a calculated one from the Materials Project"}, "values": {"electron_mass_mₑ": 1.4, "electron_masses_by_direction_mₑ": {"at 4° from the normal to the bc plane": 0.73, "at 4° from c": 2.1, "along b": 2.7}, "electron_density_of_states_mass_mₑ": 3.5, "effective_density_of_conduction_states_at_300_K_per_cm3": 1.6e+20, "conduction_bottom_at": "near k = (0.54, 0.22, −0.28)", "distance_to_the_next_conduction_band_eV": 0.0, "hole_mass_mₑ": 3.0, "hole_masses_by_direction_mₑ": {"along [101]": 2.1, "along b": 3.5, "at 9° from [10−1]": 4.5}, "hole_density_of_states_mass_mₑ": 4.1, "effective_density_of_valence_states_at_300_K_per_cm3": 2.1e+20, "valence_top_at": "near k = (0.45, 0.03, 0.16)", "distance_to_the_next_valence_band_eV": 0.0}, "ground_state": {"method": "r²SCAN", "program": "dft", "energy_above_hull_meV_per_atom": 0, "magnetic_order": "none"}, "notes_on_the_results": {"notes": ["The remaining notes are on the crystal's structure and ground state.", "The ground state's band edges weren't searched for again with spin–orbit coupling, so its gap with that may be too wide."]}, "run_times": {"this_property": ["r²SCAN single point with band energies, 7 runs (36 atoms, 12 k-points): from 10 s (bands at 2 k-points) to 3.9 min (bands at 186 k-points) on 16 vCPUs, summing to 12 min.", "BoltzTraP2, band interpolation and Boltzmann transport (36 atoms, 11 bands, 652 irreducible k-points): 14 s on 4 vCPUs (Intel Xeon).", "Together these used 3.2 vCPU-hours."]}}